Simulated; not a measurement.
{"formula": "Sr3AsP", "space_group": "P2_1/c", "property": "infrared spectrum", "method": {"name": "r²SCAN+rVV10, from the harmonic vibrations at Γ and the Born charges, with the response to a field in r²SCAN", "program": "dft", "known_error": "In our tests of r²SCAN on 200 measured infrared and Raman lines of 41 crystals, half of the frequencies were within 1.6% and nine in ten within 7%, soft ones worst, but no intensity was compared with a measurement."}, "notes": ["By symmetry, the optical modes are 15Ag + 15Bg, seen in Raman spectra alone; and 14Au + 13Bu, seen in infrared spectra alone.", "Only a few kinds of bond are examined in naming a mode's motion, so it may also stretch others.", "The lines are at their harmonic, transverse frequencies. Stability away from Γ wasn't calculated. Intensities are areas, averaged over directions and for a mole of the formula as it's written. A relative one has the largest as 100, and is null where symmetry forbids the line. Brackets give the direction of the field that is absorbed. Only the main shares of the kinetic energy are given."], "caution": "Some of these results are doubtful; see the notes after them.", "values": {"infrared_active_lines": 27, "strongest_line_cm-1": 242, "its_intensity_km_per_mol": 356, "total_intensity_km_per_mol": 1850, "highest_polar_longitudinal_frequency_cm-1": 280, "lines": [{"frequency_cm-1": 56, "symmetry": "Ag", "relative_intensity": null, "raman_active": true, "kinetic_energy": "Sr 78%, As 22%"}, {"frequency_cm-1": 59, "symmetry": "Bu (⊥ b)", "relative_intensity": 5, "raman_active": false, "kinetic_energy": "Sr 81%"}, {"frequency_cm-1": 63, "symmetry": "Ag", "relative_intensity": null, "raman_active": true, "kinetic_energy": "Sr 87%"}, {"frequency_cm-1": 65, "symmetry": "Bg", "relative_intensity": null, "raman_active": true, "kinetic_energy": "Sr 89%"}, {"frequency_cm-1": 66, "symmetry": "Au (∥ b)", "relative_intensity": 0, "raman_active": false, "kinetic_energy": "Sr 80%"}, {"frequency_cm-1": 69, "symmetry": "Au (∥ b)", "relative_intensity": 4, "raman_active": false, "kinetic_energy": "Sr 74%, As 17%"}, {"frequency_cm-1": 75, "symmetry": "Bu (⊥ b)", "relative_intensity": 0, "raman_active": false, "kinetic_energy": "Sr 83%"}, {"frequency_cm-1": 77, "symmetry": "Bg", "relative_intensity": null, "raman_active": true, "kinetic_energy": "Sr 89%"}, {"frequency_cm-1": 78, "symmetry": "Ag", "relative_intensity": null, "raman_active": true, "kinetic_energy": "Sr 87%"}, {"frequency_cm-1": 82, "symmetry": "Ag", "relative_intensity": null, "raman_active": true, "kinetic_energy": "Sr 97%"}, {"frequency_cm-1": 82, "symmetry": "Bg", "relative_intensity": null, "raman_active": true, "kinetic_energy": "Sr 92%"}, {"frequency_cm-1": 85, "symmetry": "Bg", "relative_intensity": null, "raman_active": true, "kinetic_energy": "Sr 99%"}, {"frequency_cm-1": 85, "symmetry": "Au (∥ b)", "relative_intensity": 1, "raman_active": false, "kinetic_energy": "Sr 88%"}, {"frequency_cm-1": 94, "symmetry": "Au (∥ b)", "relative_intensity": 3, "raman_active": false, "kinetic_energy": "Sr 92%"}, {"frequency_cm-1": 95, "symmetry": "Ag", "relative_intensity": null, "raman_active": true, "kinetic_energy": "Sr 92%"}, {"frequency_cm-1": 97, "symmetry": "Bu (⊥ b)", "relative_intensity": 1, "raman_active": false, "kinetic_energy": "Sr 87%"}, {"frequency_cm-1": 101, "symmetry": "Bg", "relative_intensity": null, "raman_active": true, "kinetic_energy": "Sr 74%, As 25%"}, {"frequency_cm-1": 103, "symmetry": "Ag", "relative_intensity": null, "raman_active": true, "kinetic_energy": "Sr 60%, As 39%"}, {"frequency_cm-1": 107, "symmetry": "Au (∥ b)", "relative_intensity": 10, "raman_active": false, "kinetic_energy": "Sr 62%, As 36%"}, {"frequency_cm-1": 109, "symmetry": "Bg", "relative_intensity": null, "raman_active": true, "kinetic_energy": "Sr 88%"}, {"frequency_cm-1": 109, "symmetry": "Bu (⊥ b)", "relative_intensity": 7, "raman_active": false, "kinetic_energy": "Sr 94%"}, {"frequency_cm-1": 113, "symmetry": "Au (∥ b)", "relative_intensity": 0, "raman_active": false, "kinetic_energy": "Sr 73%, As 27%"}, {"frequency_cm-1": 114, "symmetry": "Ag", "relative_intensity": null, "raman_active": true, "kinetic_energy": "Sr 74%, As 23%"}, {"frequency_cm-1": 119, "symmetry": "Bg", "relative_intensity": null, "raman_active": true, "kinetic_energy": "Sr 56%, As 37%"}, {"frequency_cm-1": 121, "symmetry": "Bu (⊥ b)", "relative_intensity": 7, "raman_active": false, "kinetic_energy": "Sr 84%"}, {"frequency_cm-1": 123, "symmetry": "Au (∥ b)", "relative_intensity": 8, "raman_active": false, "kinetic_energy": "Sr 68%, As 31%"}, {"frequency_cm-1": 123, "symmetry": "Ag", "relative_intensity": null, "raman_active": true, "kinetic_energy": "As 64%, Sr 35%"}, {"frequency_cm-1": 124, "symmetry": "Au (∥ b)", "relative_intensity": 16, "raman_active": false, "kinetic_energy": "As 53%, Sr 46%"}, {"frequency_cm-1": 130, "symmetry": "Bu (⊥ b)", "relative_intensity": 36, "raman_active": false, "kinetic_energy": "Sr 60%, As 40%"}, {"frequency_cm-1": 131, "symmetry": "Bg", "relative_intensity": null, "raman_active": true, "kinetic_energy": "As 63%, Sr 37%"}, {"frequency_cm-1": 131, "symmetry": "Ag", "relative_intensity": null, "raman_active": true, "kinetic_energy": "Sr 77%, As 16%"}, {"frequency_cm-1": 134, "symmetry": "Bu (⊥ b)", "relative_intensity": 22, "raman_active": false, "kinetic_energy": "Sr 70%, As 27%"}, {"frequency_cm-1": 135, "symmetry": "Au (∥ b)", "relative_intensity": 15, "raman_active": false, "kinetic_energy": "Sr 62%, As 36%"}, {"frequency_cm-1": 139, "symmetry": "Bu (⊥ b)", "relative_intensity": 6, "raman_active": false, "kinetic_energy": "As 51%, Sr 43%"}, {"frequency_cm-1": 142, "symmetry": "Au (∥ b)", "relative_intensity": 0, "raman_active": false, "kinetic_energy": "Sr 81%, As 16%"}, {"frequency_cm-1": 143, "symmetry": "Bg", "relative_intensity": null, "raman_active": true, "kinetic_energy": "As 62%, Sr 38%"}, {"frequency_cm-1": 144, "symmetry": "Ag", "relative_intensity": null, "raman_active": true, "kinetic_energy": "Sr 58%, As 31%"}, {"frequency_cm-1": 147, "symmetry": "Ag", "relative_intensity": null, "raman_active": true, "kinetic_energy": "Sr 57%, As 42%"}, {"frequency_cm-1": 147, "symmetry": "Bu (⊥ b)", "relative_intensity": 74, "raman_active": false, "kinetic_energy": "As 61%, Sr 32%"}, {"frequency_cm-1": 149, "symmetry": "Bg", "relative_intensity": null, "raman_active": true, "kinetic_energy": "Sr 55%, As 44%"}, {"frequency_cm-1": 150, "symmetry": "Bg", "relative_intensity": null, "raman_active": true, "kinetic_energy": "Sr 77%, As 21%"}, {"frequency_cm-1": 150, "symmetry": "Au (∥ b)", "relative_intensity": 0, "raman_active": false, "kinetic_energy": "Sr 63%, As 37%"}, {"frequency_cm-1": 156, "symmetry": "Ag", "relative_intensity": null, "raman_active": true, "kinetic_energy": "Sr 65%, As 28%"}, {"frequency_cm-1": 161, "symmetry": "Bu (⊥ b)", "relative_intensity": 12, "raman_active": false, "kinetic_energy": "Sr 54%, P 25%, As 22%"}, {"frequency_cm-1": 165, "symmetry": "Ag", "relative_intensity": null, "raman_active": true, "kinetic_energy": "P 89%", "motion": "stretches Sr–P"}, {"frequency_cm-1": 169, "symmetry": "Bu (⊥ b)", "relative_intensity": 19, "raman_active": false, "kinetic_energy": "P 45%, Sr 42%", "motion": "stretches Sr–P"}, {"frequency_cm-1": 175, "symmetry": "Bg", "relative_intensity": null, "raman_active": true, "kinetic_energy": "Sr 77%, As 22%"}, {"frequency_cm-1": 181, "symmetry": "Au (∥ b)", "relative_intensity": 84, "raman_active": false, "kinetic_energy": "P 76%, Sr 22%", "motion": "stretches Sr–P"}, {"frequency_cm-1": 194, "symmetry": "Bg", "relative_intensity": null, "raman_active": true, "kinetic_energy": "P 86%", "motion": "stretches Sr–P"}, {"frequency_cm-1": 206, "symmetry": "Bu (⊥ b)", "relative_intensity": 57, "raman_active": false, "kinetic_energy": "P 81%, Sr 19%", "motion": "stretches Sr–P"}, {"frequency_cm-1": 216, "symmetry": "Ag", "relative_intensity": null, "raman_active": true, "kinetic_energy": "P 81%, Sr 18%", "motion": "stretches Sr–P"}, {"frequency_cm-1": 223, "symmetry": "Bg", "relative_intensity": null, "raman_active": true, "kinetic_energy": "P 88%", "motion": "stretches Sr–P"}, {"frequency_cm-1": 231, "symmetry": "Au (∥ b)", "relative_intensity": 19, "raman_active": false, "kinetic_energy": "P 87%", "motion": "stretches Sr–P"}, {"frequency_cm-1": 241, "symmetry": "Au (∥ b)", "relative_intensity": 12, "raman_active": false, "kinetic_energy": "P 94%", "motion": "stretches Sr–P"}, {"frequency_cm-1": 242, "symmetry": "Bu (⊥ b)", "relative_intensity": 100, "raman_active": false, "kinetic_energy": "P 90%", "motion": "stretches Sr–P"}, {"frequency_cm-1": 257, "symmetry": "Ag", "relative_intensity": null, "raman_active": true, "kinetic_energy": "P 90%", "motion": "stretches Sr–P"}, {"frequency_cm-1": 263, "symmetry": "Bg", "relative_intensity": null, "raman_active": true, "kinetic_energy": "P 94%", "motion": "stretches Sr–P"}]}, "structure": {"cell": {"a": 8.875, "b": 8.351, "c": 8.576, "beta": 98.25}, "sites": [["Sr", "4e", 0.0609, 0.009, 0.2241], ["Sr", "4e", 0.2775, 0.1129, 0.5882], ["Sr", "4e", 0.3754, 0.6969, 0.4965], ["As", "4e", 0.4166, 0.0727, 0.2639], ["P", "4e", 0.0557, 0.7196, 0.0117]], "relaxed_in": "r²SCAN+rVV10", "starting_structure": "a calculated one from the Alexandria database"}, "ground_state": {"method": "r²SCAN+rVV10", "program": "dft", "energy_above_hull_meV_per_atom": 30, "magnetic_order": "none"}, "notes_on_the_results": {"notes": ["The second strongest line, at 181 cm⁻¹, is 84% as strong as the strongest, so a small error could make them change places.", "The Born charges, as means over directions and each element's atoms, are 2.11 for Sr, −3.04 for As and −3.29 for P. A line's dipole needn't follow from the mean Born charges, since their principal values run from 1.54 to 2.75 for Sr.", "The remaining notes are on the crystal's structure and ground state.", "At its size, the gap in r²SCAN+rVV10 is typically 20 to 40% too narrow, by our tests, and can be under half the real one."]}, "run_times": {"this_property": ["r²SCAN+rVV10 finite-difference Γ-point phonons with their ground state (20 atoms, 36 k-points): 6.0 min on 16 vCPUs (Intel Xeon).", "r²SCAN DFPT permittivity and Born charges with their ground state (20 atoms, 36 k-points, further k-points of its own for the field's response): 3.2 min on 16 vCPUs (AMD EPYC).", "Together these used 2.4 vCPU-hours."]}}